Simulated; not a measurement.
{"series": "Permittivity and gap: rutile TiO₂ with 2 In for Ti in 8 formula units, made neutral, in the lowest arrangement found, stress-free", "what_changes": "what makes it neutral", "about": "These values are gathered from the members' own records, and the series may have further members that aren't given here. A pair of members is compared in the methods that have both. The methods disagree on it if two put it in opposite orders, each by more than any stated margin, and it's otherwise too close to tell if one is within that margin. Signs are counted likewise. A percentage is null where the mean size is within the margin. Agreement between methods doesn't show that they're right.", "quantities": [{"quantity": "1000 over the mean static permittivity"}, {"quantity": "the permittivity between fields of ±1 MV/cm along the most polarisable axis", "methods_and_checks": ["DFT in VASP at 0 K, in small ordered cells, from structures that the learned potential PET-MAD proposed. Each functional has its own relaxations. Of the checks against measurements that bear on such cells, r²SCAN+rVV10 passed none and missed 1, as the members' records say. A doped cell is one arrangement in one shape of cell, either of which can decide the sign of a change."], "agreement": {"margin": 5.8, "all methods": {"on_each_pair's_order": {"agree": 27, "disagree": 4, "too_close_to_tell": 5}}}}, {"quantity": "the gap, in eV", "methods_and_checks": ["DFT in VASP at 0 K, in small ordered cells, from structures that the learned potential PET-MAD proposed. Each functional has its own relaxations, but for the hybrids and any G₀W₀, which are on the r²SCAN+rVV10 structures. Of the checks against measurements that bear on such cells, HSE06 passed 1 and missed none, as the members' records say. A doped cell is one arrangement in one shape of cell, either of which can decide the sign of a change."], "agreement": {"margin": 0.02, "all methods": {"on_each_pair's_order": {"agree": 27, "disagree": 4, "too_close_to_tell": 5}}}}]}